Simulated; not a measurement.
{"material": "amorphous Al₀.₅Ho₀.₅O₀.₉₁N₀.₃₉ on GaN", "family": "amorphous insulators on GaN and silicon carbide", "design": {"channel": "GaN", "host": "Al", "guest": "Ho", "share": 0.5, "nitrogen": 0.3}, "what": "one cell of amorphous Al₀.₅Ho₀.₅O₀.₉₁N₀.₃₉", "formula": "Al25Ho25N20O45", "method": "Quenched from the melt with the learned potential PET-MAD, which also gave the vibrations, and relaxed with its cell in r²SCAN (our DFT code). The gap with vibrations is from one snapshot, so its difference from the gap at rest is noisy. A gap is at Γ. It passes over one filled level for every 20 anions, and up to as many empty ones that are spread over fewer than ten atoms. The optical permittivity is from r²SCAN in VASP.", "check_against_measurements": {"summary": "Barriers for holes were compared with 18 photoemission values from three groups, mostly of simple oxides on GaN. A change of insulator within one group's values was 0.63 eV off, against 1.03 eV for predicting no change, but among the metal oxides alone it was hardly better than predicting no change. Barriers for electrons failed the same check (1.6 eV off, no better than no change), and oxynitrides, the interface's own dipole and the other properties are unchecked.", "properties": {"barrier for holes": {"bar": "missed, with an error in a change of 0.63 eV, where 0.5 was allowed and predicting no change gives 1.03", "least_change_taken_as_resolved": "0.65 eV"}}, "failed": {"barrier for electrons": "an error in a change of 1.63 eV, against a bar of 0.50 and 1.60 for predicting no change"}}, "known_limit": "Against 12 measured cases on GaN and SiC, ten of this method's conduction edges were within about 0.8 eV, as often high as low. MgO's was about 3 eV too low, and that of an oxide of Al and Ti 1.5 eV too high. So a change in the barrier for electrons between insulators was no better than predicting none. Where our DFT code holds a lanthanide's 4f shell in the core, it uses pslibrary's PAW files with an added f projector. That projector was set by agreement with VASP, so a repeat in VASP isn't wholly independent.", "caveats": ["The learned potential treated Ho as Y. DFT has Ho with its 4f shell in the core, so the edges leave out any 4f levels.", "By our own rule, a cell is partly crystallised if its cations' strongest Bragg peak is over half a perfect crystal's. Glassy ones have 0.15 to 0.4 of it, and some lie between.", "The hybrid's gaps of these glasses can miss those of real films by about 2 eV either way. Silica's is 9.9 eV against a measured 8.9 (Afanas'ev and Stesmans, 2000), and MgO's barriers on GaN are 2.3 eV for holes and 0.1 for electrons, against a measured 1.2 and 2.8 (Supardan and colleagues, 2019)."], "quench_ps": 13.8, "partly_crystallised": false, "density_g_cm3": 6.3, "optical_permittivity_zz": 3.888, "gap_ev": {"r2scan": 3.067, "hse06": 3.868, "dielectric_dependent_pbe0": 4.653, "dielectric_dependent_pbe0_with_vibrations": 4.556}, "cations": {"Al": {"anions_around": 4.2, "median_bond_angstrom": 1.829}, "Ho": {"anions_around": 6.16, "median_bond_angstrom": 2.3}}, "largest_force_left_ev_angstrom": 0.016, "structure_from_learned_potential": {"lattice_angstrom": [[11.581, 0.0, 0.0], [0.0, 11.581, 0.0], [0.0, 0.0, 11.581]], "sites_fractional": [["O", 0.1057, 0.108, 0.2064], ["O", 0.0453, 0.3458, 0.1516], ["O", 0.4056, 0.6289, 0.9286], ["N", 0.1159, 0.4422, 0.402], ["Al", 0.0431, 0.2898, 0.0025], ["O", 0.259, 0.5221, 0.6178], ["O", 0.5351, 0.207, 0.9537], ["Al", 0.3233, 0.1154, 0.72], ["Ho", 0.9849, 0.538, 0.8293], ["Al", 0.4239, 0.5147, 0.6295], ["N", 0.8411, 0.8096, 0.5828], ["Al", 0.4743, 0.0673, 0.2127], ["Ho", 0.3372, 0.7515, 0.2682], ["Ho", 0.2931, 0.0117, 0.4363], ["Al", 0.9986, 0.7983, 0.5605], ["O", 0.8856, 0.5607, 0.1728], ["Al", 0.9659, 0.2699, 0.678], ["Ho", 0.6787, 0.4959, 0.708], ["Al", 0.4907, 0.8432, 0.0311], ["Al", 0.2078, 0.0016, 0.1709], ["O", 0.0608, 0.3863, 0.7245], ["N", 0.9223, 0.2907, 0.527], ["O", 0.554, 0.2012, 0.1849], ["O", 0.1697, 0.6551, 0.2619], ["Al", 0.235, 0.658, 0.696], ["Ho", 0.1259, 0.0287, 0.8876], ["O", 0.3395, 0.0761, 0.1454], ["N", 0.4741, 0.0275, 0.3639], ["O", 0.003, 0.7039, 0.4337], ["N", 0.4825, 0.8558, 0.8773], ["O", 0.5261, 0.7985, 0.2698], ["Al", 0.1137, 0.0734, 0.5924], ["O", 0.7575, 0.1862, 0.9725], ["Ho", 0.1743, 0.6253, 0.454], ["Ho", 0.5251, 0.0324, 0.8598], ["O", 0.7059, 0.9014, 0.3717], ["Ho", 0.7561, 0.8055, 0.752], ["Ho", 0.19, 0.463, 0.214], ["N", 0.2903, 0.27, 0.7017], ["O", 0.8647, 0.536, 0.6892], ["O", 0.9, 0.1274, 0.3192], ["N", 0.562, 0.579, 0.5509], ["O", 0.3424, 0.7208, 0.4573], ["N", 0.694, 0.9876, 0.7672], ["Al", 0.5359, 0.3599, 0.9058], ["Ho", 0.7193, 0.8775, 0.1827], ["O", 0.6715, 0.3583, 0.5791], ["Ho", 0.0463, 0.2375, 0.3453], ["N", 0.7319, 0.1226, 0.5004], ["N", 0.484, 0.4168, 0.7612], ["Ho", 0.3349, 0.2326, 0.0358], ["Ho", 0.864, 0.9822, 0.4394], ["Al", 0.5764, 0.4305, 0.4824], ["Ho", 0.9862, 0.7144, 0.239], ["O", 0.8, 0.5371, 0.4162], ["Ho", 0.7255, 0.2099, 0.3196], ["O", 0.6276, 0.3978, 0.3447], ["O", 0.8381, 0.9079, 0.0288], ["N", 0.9174, 0.3973, 0.9663], ["O", 0.237, 0.5532, 0.0478], ["Al", 0.5528, 0.8941, 0.3863], ["Al", 0.7765, 0.2472, 0.5859], ["O", 0.9975, 0.1426, 0.9795], ["Al", 0.5759, 0.6586, 0.2046], ["O", 0.1695, 0.6191, 0.8296], ["O", 0.6309, 0.6565, 0.8145], ["N", 0.8234, 0.2528, 0.7494], ["O", 0.2309, 0.9126, 0.2919], ["N", 0.5581, 0.8383, 0.5354], ["N", 0.1825, 0.3072, 0.9315], ["O", 0.5513, 0.9886, 0.0834], ["Ho", 0.2991, 0.4649, 0.8625], ["O", 0.1204, 0.7236, 0.6225], ["Al", 0.4458, 0.2941, 0.6641], ["Al", 0.9104, 0.418, 0.1275], ["Al", 0.3918, 0.5572, 0.0604], ["Ho", 0.6082, 0.0201, 0.5933], ["N", 0.062, 0.1475, 0.7278], ["O", 0.9786, 0.9087, 0.8461], ["Al", 0.481, 0.7109, 0.8233], ["Ho", 0.2099, 0.7358, 0.9926], ["O", 0.6816, 0.4181, 0.8993], ["Al", 0.7545, 0.5064, 0.2705], ["O", 0.7149, 0.6794, 0.2727], ["Al", 0.6436, 0.1438, 0.0678], ["O", 0.3144, 0.3277, 0.2084], ["O", 0.8587, 0.6933, 0.8928], ["O", 0.2538, 0.0113, 0.6353], ["Al", 0.7984, 0.3137, 0.8955], ["Ho", 0.9407, 0.4792, 0.5128], ["O", 0.9072, 0.8859, 0.2559], ["Al", 0.1557, 0.2732, 0.7789], ["O", 0.3165, 0.0813, 0.8681], ["N", 0.4312, 0.4084, 0.0111], ["Ho", 0.8496, 0.0719, 0.8402], ["O", 0.4768, 0.1369, 0.686], ["O", 0.1543, 0.934, 0.0442], ["Ho", 0.715, 0.5992, 0.9874], ["O", 0.6491, 0.5186, 0.1467], ["Ho", 0.2419, 0.3414, 0.5189], ["O", 0.6083, 0.7419, 0.0695], ["O", 0.0352, 0.9503, 0.5384], ["O", 0.357, 0.8046, 0.0892], ["Al", 0.934, 0.8133, 0.9591], ["Ho", 0.7189, 0.7125, 0.4641], ["Al", 0.462, 0.7185, 0.5555], ["N", 0.3943, 0.6742, 0.6957], ["N", 0.4332, 0.582, 0.2092], ["O", 0.8148, 0.3584, 0.2284], ["Ho", 0.9361, 0.0458, 0.1474], ["O", 0.0301, 0.7337, 0.0454], ["N", 0.1726, 0.1615, 0.4698], ["N", 0.4328, 0.3755, 0.5258], ["O", 0.7387, 0.0779, 0.1732], ["Ho", 0.4936, 0.3928, 0.2112]]}, "structure_after_r2scan": {"lattice_angstrom": [[11.608, 0.081, 0.125], [0.081, 11.23, -0.032], [0.125, -0.032, 11.725]], "sites_fractional": [["O", 0.1046, 0.1164, 0.2047], ["O", 0.0463, 0.3546, 0.1468], ["O", 0.4, 0.6306, 0.9271], ["N", 0.1197, 0.4416, 0.4025], ["Al", 0.0436, 0.2956, 0.0012], ["O", 0.2602, 0.5222, 0.6126], ["O", 0.5334, 0.2032, 0.9553], ["Al", 0.3235, 0.1044, 0.7164], ["Ho", 0.9847, 0.5416, 0.8298], ["Al", 0.4236, 0.5138, 0.6299], ["N", 0.8329, 0.8047, 0.584], ["Al", 0.4716, 0.0707, 0.211], ["Ho", 0.3397, 0.7561, 0.2677], ["Ho", 0.295, 0.0021, 0.4394], ["Al", 0.9908, 0.7954, 0.5618], ["O", 0.8844, 0.5685, 0.1791], ["Al", 0.9672, 0.2717, 0.6801], ["Ho", 0.6778, 0.4888, 0.7091], ["Al", 0.4932, 0.8451, 0.0327], ["Al", 0.2075, 0.006, 0.1719], ["O", 0.0609, 0.3895, 0.7272], ["N", 0.9289, 0.2934, 0.5309], ["O", 0.5565, 0.2028, 0.1831], ["O", 0.1747, 0.6572, 0.2656], ["Al", 0.2297, 0.6576, 0.6947], ["Ho", 0.126, 0.0328, 0.8912], ["O", 0.3411, 0.0749, 0.1403], ["N", 0.4677, 0.034, 0.3599], ["O", 0.0033, 0.7064, 0.4318], ["N", 0.4849, 0.8565, 0.8817], ["O", 0.5265, 0.8061, 0.2651], ["Al", 0.113, 0.0689, 0.5938], ["O", 0.7562, 0.1813, 0.9709], ["Ho", 0.1745, 0.6282, 0.4525], ["Ho", 0.5272, 0.0341, 0.8553], ["O", 0.7059, 0.9018, 0.3701], ["Ho", 0.7587, 0.7949, 0.7567], ["Ho", 0.1891, 0.4623, 0.2144], ["N", 0.2898, 0.2637, 0.6956], ["O", 0.8614, 0.5391, 0.6952], ["O", 0.9004, 0.1296, 0.3179], ["N", 0.5596, 0.5814, 0.553], ["O", 0.3377, 0.7348, 0.4579], ["N", 0.6998, 0.9828, 0.7698], ["Al", 0.5344, 0.3573, 0.9037], ["Ho", 0.7217, 0.8778, 0.1824], ["O", 0.6756, 0.358, 0.5742], ["Ho", 0.047, 0.2387, 0.352], ["N", 0.7381, 0.1209, 0.4982], ["N", 0.4818, 0.4117, 0.7609], ["Ho", 0.3344, 0.2341, 0.035], ["Ho", 0.867, 0.9795, 0.4314], ["Al", 0.5773, 0.4299, 0.4823], ["Ho", 0.9934, 0.7144, 0.2383], ["O", 0.8017, 0.5339, 0.4201], ["Ho", 0.7253, 0.2096, 0.3188], ["O", 0.6255, 0.4023, 0.3424], ["O", 0.8405, 0.9116, 0.0308], ["N", 0.9131, 0.4025, 0.9673], ["O", 0.236, 0.5562, 0.0509], ["Al", 0.5523, 0.9011, 0.3839], ["Al", 0.7833, 0.2466, 0.5837], ["O", 0.9958, 0.1461, 0.981], ["Al", 0.5753, 0.6581, 0.2022], ["O", 0.1695, 0.6209, 0.8309], ["O", 0.6285, 0.6529, 0.8141], ["N", 0.8231, 0.2543, 0.7491], ["O", 0.2269, 0.9163, 0.2921], ["N", 0.5521, 0.8438, 0.5304], ["N", 0.1834, 0.3078, 0.9281], ["O", 0.5572, 0.9896, 0.0841], ["Ho", 0.3001, 0.4679, 0.8657], ["O", 0.1086, 0.7141, 0.6242], ["Al", 0.4448, 0.2878, 0.6621], ["Al", 0.9085, 0.4234, 0.1286], ["Al", 0.3895, 0.5613, 0.0611], ["Ho", 0.623, 0.0137, 0.5981], ["N", 0.0622, 0.1454, 0.7298], ["O", 0.987, 0.906, 0.8508], ["Al", 0.4782, 0.7112, 0.8222], ["Ho", 0.2125, 0.7405, 0.9915], ["O", 0.6782, 0.4161, 0.8966], ["Al", 0.752, 0.5079, 0.275], ["O", 0.7028, 0.6702, 0.282], ["Al", 0.6443, 0.1373, 0.0679], ["O", 0.3178, 0.3276, 0.2047], ["O", 0.8582, 0.6934, 0.8967], ["O", 0.2525, 0.0004, 0.6327], ["Al", 0.7985, 0.3129, 0.8966], ["Ho", 0.9413, 0.4876, 0.5172], ["O", 0.9067, 0.8854, 0.2524], ["Al", 0.1573, 0.2731, 0.7765], ["O", 0.3156, 0.0763, 0.863], ["N", 0.4305, 0.4094, 0.0098], ["Ho", 0.8527, 0.0675, 0.8402], ["O", 0.4789, 0.1261, 0.6836], ["O", 0.1527, 0.9374, 0.0471], ["Ho", 0.7135, 0.5941, 0.9838], ["O", 0.6518, 0.514, 0.1423], ["Ho", 0.2462, 0.3382, 0.5173], ["O", 0.612, 0.7409, 0.0696], ["O", 0.028, 0.9492, 0.5407], ["O", 0.3578, 0.8051, 0.0897], ["Al", 0.9368, 0.8122, 0.9629], ["Ho", 0.7101, 0.7112, 0.4672], ["Al", 0.4553, 0.7243, 0.5562], ["N", 0.3889, 0.6777, 0.6966], ["N", 0.4329, 0.5843, 0.2067], ["O", 0.8168, 0.3581, 0.2302], ["Ho", 0.9377, 0.0499, 0.1469], ["O", 0.0329, 0.7306, 0.0465], ["N", 0.1727, 0.1564, 0.4698], ["N", 0.4361, 0.3709, 0.5269], ["O", 0.7414, 0.0778, 0.175], ["Ho", 0.4962, 0.3935, 0.2074]]}, "run_times": ["r²SCAN and HSE06 on the channel's crystal in our DFT code (4 atoms): 11 s on 16 vCPUs (Intel Xeon).", "melt, quench and vibrations of the glass with PET-MAD, 6 runs (115 atoms): 997 to 1,130 s each on 4 vCPUs (Intel Xeon).", "r²SCAN relaxation of the glass in our DFT code, 6 runs (115 atoms): 181 to 377 s each on 16 vCPUs (AMD EPYC).", "levels of the glass in our DFT code, once with HSE06 and twice with dielectric-dependent PBE0, 6 runs (115 atoms): 211 to 402 s each on 16 vCPUs (AMD EPYC).", "melt and quench of the insulator on the channel with PET-MAD, 10 runs (291 atoms): 711 to 1,648 s each on 16 vCPUs (AMD EPYC, Intel Xeon).", "r²SCAN relaxation of the stack in our DFT code, 10 runs (381 atoms): 417 to 1,278 s each on 16 vCPUs (AMD EPYC, Intel Xeon)."]}